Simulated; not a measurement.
{"formula": "Cs2PtI6", "space_group": "Fm-3m", "property": "electric field gradients and quadrupole couplings", "method": {"name": "r²SCAN+rVV10", "program": "dft", "known_error": "In our tests on 74 crystals, 83 quadrupole couplings of various elements lay typically 10% from the measured ones, and within 25% four times in five, though small ones can be far off."}, "notes": ["The gradients are for atoms at rest. Vzz is the tensor's principal value of largest size. A coupling is the size of eQVzz/h, for the isotope's tabulated quadrupole moment Q (Stone, IAEA, INDC(NDS)-0833, 2021).", "Spin–orbit coupling is left out, which can move the gradients at and beside Pt and I. In our tests it moved some heavy elements' by next to nothing, and Bi's in Bi₂Se₃ by over half."], "caution": "The crystal's structure or ground state is in some doubt; see the notes after the results.", "structure": {"cell": {"a": 11.329}, "sites": [["Cs", "8c", 0.25, 0.25, 0.25], ["Pt", "4a", 0, 0, 0], ["I", "24e", 0.2378, 0, 0]], "relaxed_in": "r²SCAN+rVV10", "starting_structure": "a measured one from the Crystallography Open Database"}, "values": {"sites": {"Cs": {"Vzz_1e21_V_per_m2": 0.0}, "Pt": {"Vzz_1e21_V_per_m2": 0.0}, "I": {"Vzz_1e21_V_per_m2": 82.0, "asymmetry": 0.0, "Vzz_axis": "along ⟨100⟩ (towards a neighbouring Pt)", "isotope": "127I", "quadrupole_coupling_size_MHz": 1365, "highest_NQR_line_MHz": 409}}}, "ground_state": {"method": "r²SCAN+rVV10", "program": "dft", "energy_above_hull_meV_per_atom": 0, "magnetic_order": "none"}, "notes_on_the_results": {"notes": ["Among the atoms of I, Vzz lies along 3 different directions.", "By Löwdin's projections, I's p orbital along the axis of Vzz holds 1.42 electrons, and the two across it 1.88 each on average. These counts move charge from anions to cations, so they compare only between sites with like neighbours, and to about 0.03 electron. In our tests such counts followed large changes of a gradient, but not always those of about 10%.", "The remaining notes are on the crystal's structure and ground state.", "Learned potentials relaxed some other structures of this formula and put them higher, and DFT didn't calculate them, so one may still be lower.", "In our tests on compounds of Rh, Ir, Pd, Pt or Au with oxygen or a halogen, so narrow a gap in r²SCAN+rVV10 was typically 45 to 65% narrower than HSE06's, which may itself be too wide."]}, "run_times": {"this_property": ["r²SCAN+rVV10 single point with electric field gradients (9 atoms, 5×5×5 k-mesh): 17 s on 4 vCPUs (AMD EPYC).", "r²SCAN+rVV10 single point (9 atoms, 5×5×5 k-mesh): 17 s on 4 vCPUs (AMD EPYC).", "Together these used 2.3 vCPU-minutes."]}}